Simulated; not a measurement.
{"step": "Al(CH2CHCH2)(CH3)2* → Al(CH2CHCH2)(CH3)* + CH3*", "face": "IrAl(110)", "about": "Part of a network of reactions for the thermal atomic layer deposition of IrAl on itself. The slab was cut from the crystal at rev-vdW-DF2's lattice (a = 3.006 Å), and is 6.5 Å thick, with its lowest 50% of atoms held and Al and Ir outermost. In rev-vdW-DF2 it had the lowest surface energy, by only 1 to 3%, of 8 endings of 5 low-index faces that aren't polar, each in its smallest cell, at chemical potentials midway between those of the film's equilibria with its two neighbouring solids. In rev-vdW-DF2's tests of this slab with Cl, CO and an adatom, a finer k-mesh than the energies' moved an energy of adsorption by up to 0.04 eV (2.2%), a wider cell (where the site was the same) by 0.02 eV (1.0%), and more held layers by 0.08 eV (4.1%), where the percentages are of those energies' mean size.", "method": "Plane-wave PAW DFT in our DFT code. rev-vdW-DF2 made the structures and vibrations, from starts that learned potentials proposed, and r²SCAN+rVV10, optB88-vdW and RPBE are single points on those structures. optB88-vdW is close kin to rev-vdW-DF2, so their agreement shows little, and RPBE has no dispersion, so it binds large fragments too weakly. A star marks what is adsorbed. Each fragment is alone in its cell on a clean face, where a film that grows is crowded and rough. Energies are electronic, with no zero-point energy unless they say so. The slab is Al32Ir32, with its lowest 32 atoms held, in a cell of 1.02 nm² by 25 Å, with a dipole correction. Its k-mesh is 2×2 shifted for structures and 3×3 for energies, which are extrapolated from a Gaussian smearing of 0.2 eV. Each energy had a search for lower electronic states. rev-vdW-DF2's also tested for a magnet, and the other methods have spin only where it found one. Wavenumbers are with the slab held still, so by the reduced mass the stretch of a bond to one of its atoms is too low, by up to about half where that atom is much the lighter. Reactants and products are each at their lowest found, and apart, from runs that aren't among those timed here. Free molecules and solids were relaxed in rev-vdW-DF2 too, in cells and meshes of their own, and each method has one cutoff for them and the slab. Atoms count as bonded within 1.22 times the sum of their covalent radii plus 0.1 Å, and hollows of different stacking aren't told apart.", "search": "The learned potential PET-MAD began 54 scans and 120 guesses with the bonds half made, and refined the lowest, which it also tried at 72 other places. Another learned potential climbed from 32 copies of the lowest tops. DFT tried 3 of the lowest paths, and a lower one may exist. Moves between sites and conformers are taken to be faster than the step. One calculator jumped between all these structures, which is the likely cause of any warning on its trajectory's energy. This is a second and harder search, whose top is given in place of the first one's.", "known_errors": ["Against 15 barriers of small molecules on Ru, Rh, Ir and NiAl, derived from measurements (three are those of functionals that match molecular beams, one of them RPBE), the mean absolute error was 0.41 eV (46% of the mean size) in rev-vdW-DF2, 0.50 (55%) in r²SCAN+rVV10, 0.35 (39%) in optB88-vdW and 0.16 (18%) in RPBE. On average rev-vdW-DF2 put the 7 from the gas 0.56 eV (77%) too low, the 5 splittings on the surface 0.29 eV (31%) too low and the 3 recombinations 0.28 eV (22%) too high. In rev-vdW-DF2, 29 differences between them of over 0.2 eV (0.87 on average) were 58% off, and 86% had the right sign. So rev-vdW-DF2 missed our pass mark (0.2 eV and 25%, with differences under 50% off and 85% right in sign). RPBE met it. Trends between faces are barely tested. No measured case had a halogen, a precursor or a large ligand, or was on Mo or a silicide.", "In all 26 whole reactions that were checked against tabulated enthalpies (of metal halides, carbonyls and RuO₄), all four methods put the way from the gaseous precursor to the film too far uphill, by a mean 1.6 to 1.9 eV a molecule (47% to 57% of the mean size). Their spread doesn't show this error, and how it's shared among the steps is unknown.", "A random 162 steps were searched again on PET-MAD alone, about three times as hard and from another seed. In rev-vdW-DF2 its top was over 0.1 eV lower (about 14% of a typical barrier) in 24, and that much higher in 11. Only 10 of the lower ones were converged saddles that lead to the products, and those were at most 0.5 eV lower.", "As a test of the program alone, VASP made r²SCAN+rVV10 single points on the same structures for 1099 steps of smaller fragments without spin. Its barriers differed from our DFT code's by a mean 0.004 eV (0.6% of their mean size), and by at most 0.03."], "outcome": "The top is a saddle that was converged on DFT's forces, with a negative curvature along its mode. DFT relaxations from its two sides gave the structures before and after it. Those could stop at 0.05 eV/Å, so either may be a shelf and no true minimum.", "top_above_the_reactants_eV": {"rev-vdW-DF2": 0.17, "r²SCAN+rVV10": 0.29, "optB88-vdW": 0.1, "RPBE": 0.05, "range": "0.24 eV, 157% of their mean size (0.19 eV without RPBE)"}, "top_above_the_free_molecule_eV": {"rev-vdW-DF2": -2.64, "r²SCAN+rVV10": -2.94, "optB88-vdW": -2.54, "RPBE": -1.26, "range": "1.68 eV, 72% of their mean size (0.40 eV without RPBE)", "signs": "agree"}, "reaction_energy_eV": {"rev-vdW-DF2": -0.17, "r²SCAN+rVV10": -0.16, "optB88-vdW": -0.17, "RPBE": -0.27, "range": "0.11 eV, 57% of their mean size (0.01 eV without RPBE)", "signs": "agree"}, "rates": {"about": "By transition-state theory, at kT/h over the highest in free energy of the top and the two sides, with no tunnelling, diffusion or count of equivalent paths. Where two fragments meet, a constant is per site, and is to be multiplied by both coverages. The adsorbate's atoms vibrate harmonically on a rigid slab, with imaginary modes and those under 50 cm⁻¹ raised to that, which understates the entropy of what is loosely bound.", "°C": [200, 300, 400], "forward": {"rev-vdW-DF2_zero_point_change_to_the_top_eV": -0.02, "rev-vdW-DF2_prefactor_over_the_top_at_300_°C_per_s": "4.4e+13", "log10_rate_constant_per_s": {"rev-vdW-DF2": [12.0, 12.3, 12.6], "r²SCAN+rVV10": [10.8, 11.3, 11.7], "optB88-vdW": [12.8, 13.0, 13.1], "RPBE": [13.0, 13.1, 13.1], "range": [2.2, 1.8, 1.4], "range_without_RPBE": [2.0, 1.7, 1.4]}}, "backward": {"rev-vdW-DF2_zero_point_change_to_the_top_eV": -0.01, "rev-vdW-DF2_prefactor_over_the_top_at_300_°C_per_s": "3.0e+12", "log10_rate_constant_per_s": {"rev-vdW-DF2": [8.8, 9.5, 9.9], "r²SCAN+rVV10": [7.8, 8.6, 9.2], "optB88-vdW": [9.7, 10.2, 10.5], "RPBE": [8.8, 9.4, 9.8], "range": [1.9, 1.6, 1.3], "range_without_RPBE": [1.9, 1.6, 1.3]}}, "from_the_gas": {"about": "Of an ideal gas that is trapped at every collision, and then either leaves or takes this step, on 15 sites a nm².", "collisions_per_site_and_s_at_10_Pa": [8200.0, 7400.0, 6800.0], "log10_chance_per_collision": {"rev-vdW-DF2": [0.0, 0.0, 0.0], "r²SCAN+rVV10": [0.0, 0.0, 0.0], "optB88-vdW": [0.0, 0.0, 0.0], "RPBE": [0.0, 0.0, 0.0], "range": [0.0, 0.0, 0.0], "range_without_RPBE": [0.0, 0.0, 0.0]}}}, "in_rev-vdW-DF2": {"apart": {"Al(CH2CHCH2)(CH3)2*": "Al to 1 Al and 2 Ir; C to 1 Ir (×3)", "Al(CH2CHCH2)(CH3)*": "Al to 2 Al and 2 Ir; C to 1 Ir (×2); C to 1 Al", "CH3*": "C to 1 Ir"}, "along_the_path": {"before": {"eV_against_the_top_on_the_structures_mesh": -0.12, "parting_Al1–C14_Å": 2.47, "bonded": "Al to 1 Al and 2 Ir; C to 1 Ir (×3)"}, "top": {"eV_against_the_top_on_the_structures_mesh": 0.0, "parting_Al1–C14_Å": 3.75, "bonded": "Al to 1 Al and 1 Ir; C to 1 Ir (×3)"}, "after": {"eV_against_the_top_on_the_structures_mesh": -0.19, "parting_Al1–C14_Å": 4.55, "bonded": "Al to 2 Al and 2 Ir; C to 1 Ir (×2)"}}, "at_the_top": {"bonds_to_the_slab_Å": {"Al1–Ir(s)": [2.44], "Al1–Al(s)": [2.97], "C5–Ir(s)": [2.33], "C7–Ir(s)": [2.21], "C14–Ir(s)": [2.17]}, "own_bonds_Å": {"Al1–C2": 2.03, "C2–C5": 1.5, "C5–C7": 1.43, "Al1–C10": 1.97}, "bader_charge_e": 0.36, "bader_charges_e": {"Al1": 2.09, "C2": -0.61, "C5": -0.09, "C7": -0.14, "C10": -0.72, "C14": -0.17}, "work_function_eV": {"clean": 5.22, "with_it": 4.66}, "d_band_centre_of_the_bonded_atoms_when_clean_eV": -1.69, "largest_move_of_a_slab_atom_Å": 0.21, "wavenumbers_cm-1": "28i 61 66 81 95 110 117 138 151 162 233 253 338 348 428 446 550 560 608 631 682 749 760 796 891 945 973 1010 1049 1166 1171 1183 1205 1343 1378 1391 1400 1407 1422 1448 2862 2908 2916 2927 2966 2979 2983 3000 3004 3013 3058", "structure_Å": "Al1 0.00 0.00 2.13; C2 -1.77 0.75 2.80; H3 -2.40 -0.15 2.90; H4 -1.55 1.10 3.83; C5 -2.54 1.84 2.13; H6 -2.05 2.82 2.19; C7 -3.97 1.91 2.08; H8 -4.45 2.87 2.32; H9 -4.53 1.04 2.44; C10 1.23 -0.46 3.59; H11 1.63 0.46 4.06; H12 2.09 -1.07 3.26; H13 0.71 -1.02 4.38; C14 -1.81 -3.28 2.08; H15 -2.19 -4.25 2.44; H16 -2.49 -2.50 2.47; H17 -0.82 -3.11 2.51; Al(s) -0.80 1.75 -0.14; Ir(s) 0.06 -0.72 -0.20; Ir(s) -3.38 1.71 -0.04; Ir(s) -1.71 -3.23 -0.09"}}, "notes": ["No barrier was sought between the gas and its adsorbed state."], "run_times": ["a search for a fragment's poses with the learned potential PET-MAD (81 atoms): 2,665 s on 16 vCPUs (Intel Xeon 6975P-C).", "a search for a step's saddles with the learned potential PET-MAD (81 atoms): 1,933 s on 16 vCPUs (Intel Xeon 6975P-C).", "rev-vdW-DF2 search for a saddle and its ends in our DFT code, with the learned potential PET-MAD choosing the steps (81 atoms): 2,642 s on 16 vCPUs (AMD EPYC 9755).", "rev-vdW-DF2 relaxation of a slab in our DFT code (64 atoms): 18 s on 16 vCPUs (AMD EPYC).", "rev-vdW-DF2 single point on a slab in our DFT code, with a search for lower electronic states, 3 runs (64 to 81 atoms): 13 to 426 s each on 16 vCPUs (AMD EPYC, AMD EPYC 9755).", "r²SCAN+rVV10 single point on a slab in our DFT code, with a search for lower electronic states, 2 runs (64 to 81 atoms): 79 to 161 s each on 16 vCPUs (AMD EPYC, AMD EPYC 9755).", "optB88-vdW single point on a slab in our DFT code, with a search for lower electronic states, 2 runs (64 to 81 atoms): 30 to 75 s each on 16 vCPUs (AMD EPYC, AMD EPYC 9755).", "RPBE single point on a slab in our DFT code, with a search for lower electronic states, 2 runs (64 to 81 atoms): 19 to 43 s each on 16 vCPUs (AMD EPYC, AMD EPYC 9755).", "searches for saddles and their ends with a learned potential, and not DFT (81 atoms): 28 s on one shared H100.", "rev-vdW-DF2 force constants of an adsorbate by finite differences in our DFT code, 3 runs (81 atoms): 629 to 765 s each on 16 vCPUs (AMD EPYC 9755, Intel Xeon Platinum 8488C)."]}